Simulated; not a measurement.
{"step": "CH3C(CH2)NCCHN* → CH3C(CH)NCCHN* + H*", "face": "CoAl(110)", "about": "Part of a network of reactions for the thermal atomic layer deposition of CoAl on itself. The slab was cut from the crystal at rev-vdW-DF2's lattice (a = 2.839 Å), and is 6.2 Å thick, with its lowest 50% of atoms held and Al and Co outermost. It's the face that NiAl and RhAl have lowest in rev-vdW-DF2, and its surface energy is 5% above that of CoAl's own lowest, (210), at the middle of the film's range of chemical potentials. In rev-vdW-DF2's tests of this slab with Cl, CO and an adatom, a finer k-mesh than the energies' moved an energy of adsorption by up to 0.02 eV (0.8%), a wider cell (where the site was the same) by 0.006 eV (0.3%), and more held layers by 0.04 eV (1.9%), where the percentages are of those energies' mean size. The clean slab has no moment in rev-vdW-DF2, but r²SCAN+rVV10 has a magnetic state that is 41 meV an atom lower, which isn't used.", "method": "Plane-wave PAW DFT in our DFT code. rev-vdW-DF2 made the structures and vibrations, from starts that learned potentials proposed, and r²SCAN+rVV10, optB88-vdW and RPBE are single points on those structures. optB88-vdW is close kin to rev-vdW-DF2, so their agreement shows little, and RPBE has no dispersion, so it binds large fragments too weakly. A star marks what is adsorbed. Each fragment is alone in its cell on a clean face, where a film that grows is crowded and rough. Energies are electronic, with no zero-point energy unless they say so. The slab is Al32Co32, with its lowest 32 atoms held, in a cell of 0.91 nm² by 22.5 Å, with a dipole correction. Its k-mesh is 2×2 shifted for structures and 3×3 shifted for energies, which are extrapolated from a Gaussian smearing of 0.2 eV. Each energy had a search for lower electronic states. rev-vdW-DF2's also tested for a magnet, and the other methods have spin only where it found one. Wavenumbers are with the slab held still, so by the reduced mass the stretch of a bond to one of its atoms is too low, by up to about half where that atom is much the lighter. Reactants and products are each at their lowest found, and apart, from runs that aren't among those timed here. Atoms count as bonded within 1.22 times the sum of their covalent radii plus 0.1 Å, and hollows of different stacking aren't told apart.", "search": "The learned potential PET-MAD began 18 scans and 40 guesses with the bonds half made, and refined the lowest, which it also tried at 24 other places. Another learned potential climbed from 32 copies of the lowest tops. DFT tried 2 of the lowest paths, and a lower one may exist. Moves between sites and conformers are taken to be faster than the step. One calculator jumped between all these structures, which is the likely cause of any warning on its trajectory's energy.", "known_errors": ["Against 15 barriers of small molecules on Ru, Rh, Ir and NiAl, derived from measurements (three are those of functionals that match molecular beams, one of them RPBE), the mean absolute error was 0.41 eV (46% of the mean size) in rev-vdW-DF2, 0.50 (55%) in r²SCAN+rVV10, 0.35 (39%) in optB88-vdW and 0.16 (18%) in RPBE. On average rev-vdW-DF2 put the 7 from the gas 0.56 eV (77%) too low, the 5 splittings on the surface 0.29 eV (31%) too low and the 3 recombinations 0.28 eV (22%) too high. In rev-vdW-DF2, 29 differences between them of over 0.2 eV (0.87 on average) were 58% off, and 86% had the right sign. So rev-vdW-DF2 missed our pass mark (0.2 eV and 25%, with differences under 50% off and 85% right in sign). RPBE met it. Trends between faces are barely tested. No measured case had a halogen, a precursor or a large ligand, or was on Mo or a silicide.", "A random 162 steps were searched again on PET-MAD alone, about three times as hard and from another seed. In rev-vdW-DF2 its top was over 0.1 eV lower (about 14% of a typical barrier) in 24, and that much higher in 11. Only 10 of the lower ones were converged saddles that lead to the products, and those were at most 0.5 eV lower.", "As a test of the program alone, VASP made r²SCAN+rVV10 single points on the same structures for 1099 steps of smaller fragments without spin. Its barriers differed from our DFT code's by a mean 0.004 eV (0.6% of their mean size), and by at most 0.03."], "outcome": "The top is a saddle that was converged on DFT's forces, with a negative curvature along its mode. DFT relaxations from its two sides gave the structures before and after it. Those could stop at 0.05 eV/Å, so either may be a shelf and no true minimum.", "top_above_the_reactants_eV": {"rev-vdW-DF2": 0.25, "r²SCAN+rVV10": 0.24, "optB88-vdW": 0.28, "RPBE": 0.27, "range": "0.04 eV, 15% of their mean size (0.04 eV without RPBE)"}, "reaction_energy_eV": {"rev-vdW-DF2": -0.33, "r²SCAN+rVV10": -0.44, "optB88-vdW": -0.32, "RPBE": -0.43, "range": "0.12 eV, 32% of their mean size (0.12 eV without RPBE)", "signs": "agree"}, "rates": {"about": "By transition-state theory, at kT/h over the highest in free energy of the top and the two sides, with no tunnelling, diffusion or count of equivalent paths. Where two fragments meet, a constant is per site, and is to be multiplied by both coverages. The adsorbate's atoms vibrate harmonically on a rigid slab, with imaginary modes and those under 50 cm⁻¹ raised to that, which understates the entropy of what is loosely bound.", "°C": [200, 300, 400], "forward": {"rev-vdW-DF2_zero_point_change_to_the_top_eV": -0.12, "rev-vdW-DF2_prefactor_over_the_top_at_300_°C_per_s": "1.2e+13", "log10_rate_constant_per_s": {"rev-vdW-DF2": [11.6, 12.0, 12.2], "r²SCAN+rVV10": [11.7, 12.0, 12.2], "optB88-vdW": [11.3, 11.7, 12.0], "RPBE": [11.3, 11.7, 12.0], "range": [0.4, 0.3, 0.2], "range_without_RPBE": [0.4, 0.3, 0.2]}}, "backward": {"rev-vdW-DF2_zero_point_change_to_the_top_eV": -0.01, "rev-vdW-DF2_prefactor_over_the_top_at_300_°C_per_s": "6.2e+12", "log10_rate_constant_per_s": {"rev-vdW-DF2": [6.7, 7.8, 8.6], "r²SCAN+rVV10": [5.6, 6.9, 7.8], "optB88-vdW": [6.5, 7.6, 8.4], "RPBE": [5.3, 6.6, 7.6], "range": [1.4, 1.2, 1.0], "range_without_RPBE": [1.1, 0.9, 0.8]}}}, "in_rev-vdW-DF2": {"apart": {"CH3C(CH2)NCCHN*": "C to 1 Al and 2 Co; H to 1 Co; C to 1 Co (×2); N to 1 Al; C to 2 Al and 1 Co; N to 1 Al and 2 Co", "CH3C(CH)NCCHN*": "C to 1 Al and 2 Co; C to 1 Co (×2); N to 1 Al; C to 1 Al and 1 Co; N to 1 Al and 2 Co", "H*": "H to 2 Co"}, "along_the_path": {"before": {"eV_against_the_top_on_the_structures_mesh": -0.25, "parting_C1–H3_Å": 1.18, "bonded": "C to 1 Al and 2 Co; H to 1 Co; C to 1 Co (×2); N to 1 Al; C to 2 Al and 1 Co; N to 1 Al and 2 Co"}, "top": {"eV_against_the_top_on_the_structures_mesh": 0.0, "parting_C1–H3_Å": 1.67, "bonded": "C to 1 Al and 2 Co; H to 1 Co; C to 1 Co (×2); N to 1 Al; C to 2 Al and 1 Co; N to 1 Al and 2 Co"}, "after": {"eV_against_the_top_on_the_structures_mesh": -0.38, "parting_C1–H3_Å": 2.82, "bonded": "C to 1 Al and 2 Co; H to 2 Co; C to 1 Co (×2); N to 1 Al; C to 2 Al and 1 Co; N to 1 Al and 2 Co"}}, "at_the_top": {"bonds_to_the_slab_Å": {"C1–Co(s)": [1.98, 2.04], "C1–Al(s)": [2.26], "H3–Co(s)": [1.51], "C4–Co(s)": [2.13], "N9–Al(s)": [1.92], "C10–Al(s)": [1.99, 2.5], "C10–Co(s)": [2.16], "C11–Co(s)": [2.04], "N13–Al(s)": [1.87], "N13–Co(s)": [1.93, 2.02]}, "own_bonds_Å": {"C1–C4": 1.45, "C4–C5": 1.51, "C4–N9": 1.39, "N9–C10": 1.42, "C10–C11": 1.41, "C11–N13": 1.38}, "bader_charge_e": -2.81, "bader_charges_e": {"C1": -0.54, "C4": 0.33, "C5": 0.03, "N9": -1.29, "C10": -0.31, "C11": 0.33, "N13": -1.39}, "work_function_eV": {"clean": 5.0, "with_it": 4.37}, "d_band_centre_of_the_bonded_atoms_when_clean_eV": -0.72, "largest_move_of_a_slab_atom_Å": 0.22, "wavenumbers_cm-1": "698i 136 169 207 242 270 323 325 351 386 401 424 455 507 515 580 608 721 831 851 875 972 986 1039 1117 1146 1221 1277 1289 1348 1358 1419 1430 1884 2865 2923 2992 3009 3027", "structure_Å": "C1 0.00 0.00 1.37; H2 0.80 -0.38 2.04; H3 0.15 1.67 1.37; C4 -1.31 -0.28 1.92; C5 -1.49 -1.25 3.06; H6 -0.69 -2.00 3.07; H7 -1.47 -0.70 4.01; H8 -2.46 -1.76 2.98; N9 -2.31 0.67 1.70; C10 -3.63 0.20 1.47; C11 -4.82 0.87 1.84; H12 -4.89 1.66 2.60; N13 -5.94 0.51 1.12; Al(s) 1.33 -1.06 -0.12; Co(s) 0.36 1.29 -0.08; Co(s) -1.06 -0.95 -0.09; Al(s) -2.10 1.51 -0.01; Al(s) -3.60 -1.14 0.01; Co(s) -4.57 1.27 -0.15; Al(s) -7.12 1.47 0.04; Co(s) -6.09 -0.94 -0.15"}}, "doubts": ["Some of these results are doubtful; see the notes after them."], "notes_on_the_results": {"doubts": ["CH3C(CH)NCCHN* has a moment, but r²SCAN+rVV10 would make the whole slab a magnet. So that method ran without spin, and its energy includes rev-vdW-DF2's change with spin, of -0.01 eV."]}, "run_times": ["a search for a fragment's poses with the learned potential PET-MAD (77 atoms): 721 s on 16 vCPUs (Intel Xeon).", "a search for a step's saddles with the learned potential PET-MAD (77 atoms): 587 s on 16 vCPUs (Intel Xeon).", "rev-vdW-DF2 search for a saddle and its ends in our DFT code, with the learned potential PET-MAD choosing the steps (77 atoms): 414 s on 16 vCPUs (Intel Xeon).", "rev-vdW-DF2 relaxation of a slab in our DFT code (64 atoms): 17 s on 16 vCPUs (AMD EPYC).", "rev-vdW-DF2 single point on a slab in our DFT code, with a search for lower electronic states, 3 runs (64 to 77 atoms): 11 to 339 s each on 16 vCPUs (AMD EPYC).", "r²SCAN+rVV10 single point on a slab in our DFT code, with a search for lower electronic states, 2 runs (64 to 77 atoms): 62 to 91 s each on 16 vCPUs (AMD EPYC).", "optB88-vdW single point on a slab in our DFT code, with a search for lower electronic states, 2 runs (64 to 77 atoms): 23 to 26 s each on 16 vCPUs (AMD EPYC).", "RPBE single point on a slab in our DFT code, with a search for lower electronic states, 2 runs (64 to 77 atoms): 15 to 26 s each on 16 vCPUs (AMD EPYC).", "searches for saddles and their ends with a learned potential, and not DFT (77 atoms): 19 s on one shared H100.", "rev-vdW-DF2 force constants of an adsorbate by finite differences in our DFT code, 3 runs (77 atoms): 210 to 350 s each on 16 vCPUs (AMD EPYC, Intel Xeon)."]}